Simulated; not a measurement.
{"formula": "Ni3TiSe2S2", "space_group": "Cmm2", "property": "altermagnetism and spin splitting", "method": {"name": "r²SCAN", "program": "dft", "known_error": "Its classing of a given order agreed with a second analysis for all 137 antiferromagnets in our tests, so it is as sure as the calculated order and structure."}, "notes": ["The remaining notes are on the crystal's structure and ground state.", "r²SCAN's large moments can open a gap in a chalcogenide or pnictide of Fe, Co or Ni that is really a metal, as FeSe is, though a real gap may also be over twice as wide.", "r²SCAN can choose the wrong magnetic order, or give one to a crystal that really has none."], "caution": "The crystal's structure or ground state is in some doubt; see the notes after the results.", "values": {"is_altermagnet": false, "largest_spin_moment_within_a_sphere_μB": 0.89}, "structure": {"cell": {"a": 7.458, "b": 7.827, "c": 5.375}, "sites": [["Ni", "2a", 0, 0, 0], ["Ni", "4c", 0.25, 0.25, 0.4588], ["Ti", "2a", 0, 0, 0.5014], ["Se", "4e", 0, 0.2556, 0.7465], ["S", "4d", 0.2444, 0, 0.247]], "relaxed_in": "r²SCAN", "starting_structure": "a calculated one from the Open Quantum Materials Database"}, "ground_state": {"method": "r²SCAN", "program": "dft", "energy_above_hull_meV_per_atom": 99, "magnetic_order": "antiferromagnetic"}, "notes_on_the_results": {"notes": ["In the calculated order, spins are opposed in half of the Ni1–Ni2 pairs at 3.66 Å and in all of the Ni2–Ni2 pairs at 3.73 Å. An element's sites are numbered as they come in the structure. The real crystal's pattern can be another.", "It isn't an altermagnet, since a translation takes one spin's atoms to the other's, which makes the two spins' bands the same at every k-point. None of the orders that were searched is one.", "The remaining notes are on the crystal's structure and ground state.", "In its magnetic order, a distortion strains the crystal by up to 0.5% and shifts atoms by up to 0.03 Å, which is averaged out in the structure that is given."]}}